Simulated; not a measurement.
{"formula": "CaGd2Po4", "space_group": "P2/m", "property": "magnetic ground state among collinear orders", "method": {"name": "r²SCAN+rVV10", "program": "dft", "known_error": "On compounds whose moments are Gd's in our tests, it told rightly whether a magnet has a net moment or is an antiferromagnet in 74 of 88, and gave a net moment to 14 of the 68 antiferromagnets."}, "notes": ["The moments are spins alone, and a site's is that within a sphere whose radius is about 0.4 of its atom's shortest bond.", "A label such as Gd1 counts that element's sites, in the structure's order.", "The values with spin–orbit coupling rest on a further run, with no atom moved and the spins started along c. All the others leave it out.", "Nearly all the compounds of Po from which the hull is built are copies of like elements' compounds, so a missing competing phase is likelier than usual.", "The ground state's band edges weren't searched for again with spin–orbit coupling, so its gap with that may be too wide. The ground state's two gaps alone don't show whether spin–orbit coupling has inverted the bands.", "Without spin–orbit coupling, the gap in r²SCAN+rVV10 of a compound of Pb, Bi or Po can be far wider than the real one, as it is in PbTe and Bi₂Te₃.", "With spin–orbit coupling a gap in r²SCAN+rVV10 is usually too narrow, unless the bands are inverted, so it needn't be nearer the real one than the gap without."], "caution": "Some of these results are doubtful; see the notes after them.", "structure": {"cell": {"a": 7.718, "b": 4.505, "c": 7.826, "beta": 108.17}, "sites": [["Ca", "1a", 0, 0, 0], ["Gd", "1f", 0, 0.5, 0.5], ["Gd", "1g", 0.5, 0, 0.5], ["Po", "2m", 0.2516, 0, 0.7472], ["Po", "2n", 0.2612, 0.5, 0.2469]], "relaxed_in": "r²SCAN+rVV10", "starting_structure": "a guess, made by putting other elements into another crystal's structure, with its cell estimated from like compounds, by learned potentials and a fit to DFT's volumes"}, "values": {"magnetic_order": "antiferromagnetic", "kind_of_order_is_decided_in_this_method": true, "net_moment_μB_per_formula_unit": 0.0, "site_moments_μB": {"Gd1": [7.06, -7.06], "Gd2": [7.04, -7.04]}, "with_spin_orbit": {"sizes_of_spin_moments_μB": {"Gd": 7.02}}, "without_it_on_the_same_k_points": {"sizes_of_spin_moments_μB": {"Gd": 7.05}}, "list_of_orders": [{"order": "the ground state's order (spins opposed in half of the Gd1–Gd2 pairs at 4.47 Å, all of the Gd1–Gd1 pairs at 4.50 Å, all of the Gd2–Gd2 pairs at 4.50 Å and none of the Gd1–Gd1 pairs at 7.83 Å)", "energy_meV_per_magnetic_atom": -1.1}, {"order": "spins opposed in half of the Gd1–Gd2 pairs at 4.47 Å, all of the Gd1–Gd1 pairs at 4.50 Å, all of the Gd2–Gd2 pairs at 4.50 Å and all of the Gd1–Gd1 pairs at 7.83 Å", "energy_meV_per_magnetic_atom": -1.1}, {"order": "spins opposed in half of the Gd1–Gd2 pairs at 4.47 Å, none of the Gd1–Gd1 pairs at 4.50 Å, none of the Gd2–Gd2 pairs at 4.50 Å and all of the Gd1–Gd1 pairs at 7.83 Å", "energy_meV_per_magnetic_atom": -1.0}, {"order": "spins opposed in all of the Gd1–Gd2 pairs at 4.47 Å, none of the Gd1–Gd1 pairs at 4.50 Å, none of the Gd2–Gd2 pairs at 4.50 Å and all of the Gd1–Gd1 pairs at 7.83 Å", "energy_meV_per_magnetic_atom": -0.8}, {"order": "parallel spins", "energy_meV_per_magnetic_atom": 0}]}, "ground_state": {"method": "r²SCAN+rVV10", "program": "dft", "energy_above_hull_meV_per_atom": 15}, "notes_on_the_results": {"notes": ["By their coarse meshes of k-points, the list's energies can be several meV off.", "Spins are opposed in half of the Gd1–Gd2 pairs at 4.47 Å and in all of the Gd1–Gd1 pairs at 4.50 Å. The spins form (010) layers 2.3 Å apart, two up and two down.", "This is the lowest state found from ten collinear starts. The list's distances and energies, per Gd, are from rougher runs with fewer k-points, on the structure relaxed from parallel spins. With the full k-points, and relaxed only where that promised a gain, this state lies 1.1 meV per Gd below parallel spins. Relaxing this order promised next to no gain, so its structure is the one to which the parallel start relaxed. The list leaves out further states, from −1.0 up."]}}